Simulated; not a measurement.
{"formula": "Sc2FeSi2", "space_group": "C2/m", "property": "Bader charges", "method": {"name": "r²SCAN, with Bader's analysis of the density", "program": "our DFT code", "known_error": "In our tests on over 100 crystals, our DFT code's and VASP's mean charges of an element differed by 0.01 e in the median, and by about 0.3 e at most, in perchlorates, where our DFT code's match a calculation with all the electrons."}, "notes": ["Sites are numbered by element in the order of the structure's list, and are given only where an element's atoms differ by 0.05 e or more.", "A Bader charge is not an oxidation state: in a salt it's usually smaller, and in an alloy it also counts how the atoms share the space.", "Our own script averages the atoms' charges, and gives any maximum of the density on a bond between two like atoms of a non-metal or metalloid to those atoms.", "Electrons between the atoms, as in an electride, count as an atom's unless the density has a maximum there.", "The remaining notes are on the crystal's structure and ground state.", "r²SCAN can give a metal moments that are too large, or that the real one lacks, and can choose the wrong order."], "caution": "The crystal's structure or ground state is in some doubt; see the notes after the results.", "values": {"mean_charges_e": {"Sc": 1.52, "Fe": -0.59, "Si": -1.23}, "charges_of_unlike_sites_e": {"Si1": -0.87, "Si2": -1.59}, "mean_basin_volumes_Å3": {"Sc": 11.4, "Fe": 15.7, "Si": 21.8}}, "structure": {"cell": {"a": 9.895, "b": 3.986, "c": 9.471, "beta": 118.22}, "sites": [["Sc", "4i", 0.0028, 0, 0.3282], ["Sc", "4i", 0.1859, 0, 0.1066], ["Fe", "4i", 0.274, 0, 0.633], ["Si", "4i", 0.3557, 0, 0.4348], ["Si", "4i", 0.4893, 0, 0.1219]], "relaxed_in": "r²SCAN", "starting_structure": "a calculated one from the Materials Project"}, "ground_state": {"method": "r²SCAN", "program": "our DFT code", "energy_above_hull_meV_per_atom": 0, "magnetic_order": "antiferromagnetic"}, "notes_on_the_results": {"notes": ["The remaining notes are on the crystal's structure and ground state.", "In its magnetic order, a distortion shifts atoms by up to 0.03 Å, which is averaged out in the structure that is given."]}, "run_times": {"this_property": ["Our DFT code, r²SCAN single point with Bader charges (20 atoms, 300 k-points, spin-polarised): 78 s on 16 vCPUs (AMD EPYC)."]}}